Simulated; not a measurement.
{"formula": "Ba2MnPd3Sb4", "space_group": "P-4m2", "property": "surface energy and work function", "of": {"face": "(0 0 1)", "terminations": ["half a plane of Ba, with Sb at 1.32 Å beneath it as cut", "half a plane of Ba, with Pd at 1.42 Å beneath it as cut"]}, "method": {"name": "r²SCAN+rVV10 on a slab", "program": "dft", "known_error": "In our r²SCAN tests on four faces of Fe and Ni, work functions were 0.25 to 1.0 eV too low, and Fe's mean surface energy matched measurement; other magnets' are untested."}, "notes": ["The slab was started in the crystal's magnetic order, and no other was tried at the face.", "The surface stress is rough: in our test on one face of a metal, it went from 0.8 to 1.9 N/m with the mesh and the thickness.", "The moments are sizes, for each element's outermost atoms, however deep those lie. Each is within a sphere whose radius is about 0.4 of its atom's shortest bond, so a change in that bond at the face changes the value by that alone.", "The cut leaves half of one plane on each side, and a face that ends in a whole plane can have very different values.", "The cut breaks 18.0 Ba–Sb (3.58 to 3.63 Å), 13.5 Ba–Pd (3.62 to 3.63 Å), 4.5 Ba–Mn (3.63 Å) and 4.5 Pd–Sb (2.74 Å) bonds per nm², for the two new faces together.", "The slab's two sides differ, so its energy and stress are their means, and any pair of numbers is in the order of the terminations.", "The slab is bare and stoichiometric. A learned potential (PET-OMat) chose its cut and starting positions, from which r²SCAN+rVV10 relaxed it, with its middle held. A reconstruction may have been missed, and no other thickness was tried.", "The values leave out spin–orbit coupling.", "The remaining notes are on the crystal's structure and ground state.", "r²SCAN+rVV10 can give a metal moments that are too large, or that the real one lacks, and can choose the wrong order."], "caution": "The crystal's structure or ground state is in some doubt; see the notes after the results.", "structure": {"cell": {"a": 4.713, "c": 11.041}, "sites": [["Ba", "2g", 0, 0.5, 0.2501], ["Mn", "1a", 0, 0, 0], ["Pd", "1b", 0.5, 0.5, 0], ["Pd", "2g", 0, 0.5, 0.6214], ["Sb", "1c", 0.5, 0.5, 0.5], ["Sb", "1d", 0, 0, 0.5], ["Sb", "2g", 0, 0.5, 0.8694]], "relaxed_in": "r²SCAN+rVV10", "starting_structure": "a calculated one from the Alexandria database", "slab": {"atoms": 40, "thickness_A": 22.1, "surface_cell": {"a": 6.67, "b": 6.67, "gamma": 90.0}}}, "values": {"mean_surface_energy_J_per_m2": 1.06, "work_function_eV": [2.28, 1.73], "mean_tensile_surface_stress_averaged_over_directions_N_per_m": -0.2, "outer_atoms_move_out_from_slab_middle_A": [{"Ba": -0.28}, {"Ba": -0.26}], "moment_within_spheres_of_topmost_atoms_μB": [{"Mn": 4.09}, {"Mn": 4.13}], "their_moment_within_spheres_in_the_crystal_μB": [{"Mn": 4.13}, {"Mn": 4.13}]}, "ground_state": {"method": "r²SCAN+rVV10", "program": "dft", "energy_above_hull_meV_per_atom": 0, "magnetic_order": "antiferromagnetic", "kind_of_order_is_decided_in_this_method": false}, "notes_on_the_results": {"notes": ["Another cut of this face gives 1.03 J/m², as the mean of its two sides.", "The remaining notes are on the crystal's structure and ground state.", "The magnetic order is undecided, since the lowest states are too close to rank with confidence."]}, "run_times": {"this_property": ["The learned potential PET-OMat, first guess at the structure, which DFT may not use (20 atoms): 9 s on 4 vCPUs (AMD EPYC).", "The learned potential PET-OMat, screening and relaxations of candidate slabs, 3 runs (at most 96 atoms): from 40 s (1 face) to 2.3 min (9 faces) on 16 vCPUs (AMD EPYC), summing to 4.3 min.", "r²SCAN+rVV10 relaxation in a fixed cell (80 atoms, 12 k-points, spin-polarised, cell with vacuum, 6 steps): 3.8 min on 32 vCPUs (AMD EPYC).", "r²SCAN+rVV10 relaxation in a fixed cell, 3 runs (spin-polarised, cell with vacuum): from 55 s (20 atoms, 64 k-points, 4 steps) to 3.0 min (60 atoms, 16 k-points, 5 steps) on 16 vCPUs (AMD EPYC), summing to 5.6 min.", "r²SCAN+rVV10 single point, 8 runs (spin-polarised): from 44 s (20 atoms, 432 k-points) to 15 min (80 atoms, 27 k-points, cell with vacuum) on 16 vCPUs, summing to 48 min.", "Together these used 17 vCPU-hours.", "These runs were for 4 cuts of its faces together."]}}